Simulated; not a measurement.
{"formula": "Nb6NiRu", "space_group": "Pm-3", "property": "electric field gradients and quadrupole couplings", "method": {"name": "r²SCAN", "program": "dft", "known_error": "In our tests on 74 crystals, none a known magnet or with a U, 83 quadrupole couplings lay typically 10% from the measured ones, but small ones can be far off, and in four salts with nearly degenerate d orbitals Fe's Mössbauer splittings were mostly 1.6 to 3 times too large."}, "notes": ["The gradients are for atoms at rest. Vzz is the tensor's principal value of largest size. A coupling is the size of eQVzz/h, for the isotope's tabulated quadrupole moment Q (Stone, IAEA, INDC(NDS)-0833, 2021).", "The gradients are those of the magnetic state, whose order, uneven filling of the orbitals or slight distortion can give a site a gradient or an asymmetry that the structure's symmetry forbids. Where it makes a site's atoms differ, the largest is given. An NQR line leaves out the hyperfine field of that order, which would split it."], "caution": "The crystal's structure or ground state is in some doubt; see the notes after the results.", "structure": {"cell": {"a": 5.109}, "sites": [["Nb", "6f", 0.2506, 0, 0.5], ["Ni", "1a", 0, 0, 0], ["Ru", "1b", 0.5, 0.5, 0.5]], "relaxed_in": "r²SCAN", "starting_structure": "a calculated one, made by putting other elements into a structure from the Materials Project or the Crystallography Open Database and relaxing it with the learned potential PET-OMat"}, "values": {"sites": {"Nb": {"Vzz_1e21_V_per_m2": 12.4, "asymmetry": 0.46, "Vzz_axis": "along ⟨100⟩ (towards a neighbouring Nb)", "isotope": "93Nb", "quadrupole_coupling_size_MHz": 95.8, "highest_NQR_line_MHz": 15.7}, "Ni": {"Vzz_1e21_V_per_m2": 0.0}, "Ru": {"Vzz_1e21_V_per_m2": 0.0}}}, "ground_state": {"method": "r²SCAN", "program": "dft", "energy_above_hull_meV_per_atom": 42, "magnetic_order": "ferromagnetic", "kind_of_order_is_decided_in_this_method": false}, "notes_on_the_results": {"notes": ["By Löwdin's projections, Nb's d orbitals hold 4.33 electrons, and dxy + dx²−y² − (dxz + dyz)/2 − dz² is −0.35, with z along the axis of Vzz. These counts move charge from anions to cations, so they compare only between sites with like neighbours, and to about 0.03 electron. A positive imbalance makes Vzz more positive, but uneven p orbitals, which aren't counted, often outweigh it.", "The remaining notes are on the crystal's structure and ground state.", "The magnetic order is undecided, since the lowest states are too close to rank with confidence. DFT often gives a metal weak moments that the real one lacks, so this one's may not be real."]}, "run_times": {"this_property": ["r²SCAN single point with electric field gradients, 2 runs (8 atoms, spin-polarised): 39 s (1,458 k-points) and 79 s (3,456 k-points) on 16 vCPUs (AMD EPYC).", "r²SCAN single point (8 atoms, 686 k-points, spin-polarised): 71 s on 4 vCPUs (AMD EPYC).", "Together these used 36 vCPU-minutes."]}}